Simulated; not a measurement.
{"formula": "Cs2RbH3", "space_group": "I4/mmm", "property": "refractive index and optical absorption", "method": {"name": "r²SCAN+rVV10 by independent particles, moved to HSE06's gap, without excitons, local fields, phonons or spin–orbit coupling", "program": "dft", "known_error": "In our tests on 54 crystals with direct gaps over 1.2 eV, it missed the refractive index measured below the gap by 3% on average, while Abbe numbers were about a quarter too high, and absorption near the edge was often only half the measured."}, "notes": ["The onsets share the error of HSE06's gap. In our tests on 150 semiconductors to which it gave 1 to 4 eV, HSE06 missed the measured gap by 0.3 eV on average, and was up to about 1 eV too narrow in ionic ones.", "Coordinates of k are in the reciprocal axes of the conventional cell.", "The remaining notes are on the crystal's structure and ground state.", "The gap in r²SCAN+rVV10 is typically 20 to 30% too narrow, by our tests."], "values": {"refractive_index_at_long_wavelengths": 1.68, "electronic_permittivity": 2.82, "refractive_index_at_589_nm": 1.74, "refractive_index_at_589_nm_by_polarisation": {"across c": 1.74, "along c": 1.73}, "birefringence_at_long_wavelengths": 0.004, "birefringence_at_589_nm": 0.005, "abbe_number": 15, "onset_of_direct_absorption_at_1_per_μm_eV": 3.36, "onset_above_band_gap_eV": 0.0, "onset_of_direct_absorption_at_10_per_μm_eV": 3.91, "direct_absorption_at_589_nm_per_μm": 0, "efficiency_of_an_ideal_solar_cell_0.5_μm_thick_by_direct_absorption_percent": 1.9}, "structure": {"cell": {"a": 4.375, "c": 18.516}, "sites": [["Cs", "4e", 0, 0, 0.3326], ["Rb", "2a", 0, 0, 0], ["H", "2b", 0, 0, 0.5], ["H", "4e", 0, 0, 0.1604]], "relaxed_in": "r²SCAN+rVV10", "starting_structure": "a calculated one, made by putting other elements into a structure from the Materials Project or the Crystallography Open Database and relaxing it with the learned potential PET-OMat"}, "ground_state": {"method": "r²SCAN+rVV10", "program": "dft", "energy_above_hull_meV_per_atom": 11, "magnetic_order": "none"}, "notes_on_the_results": {"notes": ["Every transition is moved up by 0.67 eV, which makes the least direct gap 3.36 eV, as in HSE06. That is also its band gap.", "The transition across r²SCAN+rVV10's least direct gap, at the zone-boundary point k = (0.5, 0, 0.5), is allowed: its Kane energy 2|p|²/m is 1.19 eV, as a mean over polarisations.", "Up to 10 eV, the mean ε₂, smoothed by 0.1 eV, has peaks of 1.8 at 4.9 eV, 3.1 at 6.3 eV, 3.1 at 7.6 eV and 1.3 at 8.9 eV."]}, "run_times": {"this_property": ["HSE06 single point with band energies (6 atoms, 64 k-points, bands at 1 k-point): 13 s on 16 vCPUs (Intel Xeon).", "r²SCAN+rVV10 single point with independent-particle optics (6 atoms, 100 k-points, 50-point k-mesh for the optics, 47 bands, k·p interpolation between the k-points): 21 s on 4 vCPUs (Intel Xeon).", "r²SCAN+rVV10 single point with independent-particle optics (6 atoms, 100 k-points, 1 k-point for the optics, 14 empty bands): 14 s on 4 vCPUs (Intel Xeon).", "Together these used 5.8 vCPU-minutes."]}}